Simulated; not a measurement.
{"property": "adsorption energy", "adsorbate": "Ru(EtCp)2", "adsorbate_name": "bis(ethylcyclopentadienyl)ruthenium", "adsorbate_formula": "C14H18Ru", "surface": "bare wurtzite ZnO(10-10)", "series": ["Adsorption of compounds of Ru on bare wurtzite ZnO(10-10), changing the ligands", "Adsorption of Ru(EtCp)2 on the bare nonpolar faces of hexagonal semiconductors, changing the compound", "Adsorption of Ru(EtCp)2 on bare oxides, changing the oxide", "Adsorption of Ru(EtCp)2 on wurtzite ZnO(10-10), changing how the surface is ended"], "definition": "The energy of the slab with one adsorbate, less those of the relaxed clean slab and the free adsorbate, so that a negative one means binding. It has no zero-point, thermal or spin–orbit term.", "method": "Plane-wave PAW DFT, with a dipole correction and Gaussian smearing of 0.01 eV, extrapolated to none. r²SCAN+rVV10 relaxed the slabs at a cutoff of 570 eV with the Γ point. rev-vdW-DF2, RPBE-D3, HSE06-D3 and ωB97M-V are self-consistent single points on those structures, at 510 eV (570 for ωB97M-V). D3 is the dftd3 library's, with zero damping for RPBE and Becke–Johnson damping for HSE06. The free adsorbate is in a box, at Γ, relaxed from a conformer that the learned potential OrbMol chose. The DFT code's cutoffs are the middle of a smooth edge, and its single points have its search for lower electronic states. The slab's runs have no spin, and that with the adsorbate was tested for a magnetic state.", "slab": "The slab was cut from the bulk crystal, with 4 bilayers, of which the lowest 2 are held. Its back is bare and relaxed. Its pattern was then repeated in a wider cell. Its cell has 88 Zn and 88 O, and one adsorbate on one side, which is 0.54 per nm².", "search": "The learned potential PET-MAD with D3 and another learned potential proposed poses from 240 starts and 48 further moves. DFT took a few steps in 14 trials, and went on to relax 4. The search was for the whole molecule, and didn't look for its reactions, whose products may lie much lower. A further search with PET-MAD, from 80 more starts, let the molecule's ligands slip on its metal, and DFT's trials include its best whole poses. Starts were put in contact, so a barrier may lie between the gas and a structure here.", "known_errors": "Against 25 measured energies of small molecules on bare MgO, TiO₂ and ZnO, r²SCAN+rVV10 passed our check. It missed them by 0.12 eV on average (20% of their mean), always binding too strongly, and changes between like cases by 0.08 eV (23%). The other methods' errors in the energies were 9% in rev-vdW-DF2, 17% in RPBE-D3, 24% in HSE06-D3 and 19% in ωB97M-V. None of those adsorbates had Ru, so this case counts as unchecked. In 76 adsorptions of molecules on silicon and, less often, its oxide and nitride, mostly weak ones, the mean differences from our values corrected to CCSD(T) were 8% (0.05 eV) for r²SCAN+rVV10, 10% for rev-vdW-DF2, 12% for ωB97M-V, 15% for RPBE-D3 and 17% for HSE06-D3. In 70 random cases, two searches that were at least as thorough as this one differed by over 0.05 eV in five (by up to 1.2 eV, or about 50%), and in a sixth only one of them found a minimum with the molecule whole. So a lower structure is missed in a few per cent or more. In 25 cases, 1.3 to 2 times the area moved the energy by 0.02 eV on average (1%), and 0.19 at most. In 27 cases on nine crystalline faces, a slab half as thick again moved it by 0.01 eV on average (1%) and 0.08 at most, but on rutile TiO₂(110) the thickness moved it by up to 0.3 eV (12%).", "adsorption_energy_eV": {"r²SCAN+rVV10": -1.47, "rev-vdW-DF2": -1.15, "RPBE-D3": -1.64, "HSE06-D3": -1.47, "ωB97M-V": -1.45}, "agreement": "The 5 functionals agree on the sign. They span 0.49 eV, or 33% of r²SCAN+rVV10's value.", "log10_of_the_desorption_rate_per_s": {"about": "Only an estimate, which takes the binding energy for the barrier. Its prefactor of 1e16 per second is assumed, and could be off by two or three powers of ten. Each 0.1 eV of error in the energy is about another, and r²SCAN+rVV10 mostly binds too strongly, so the true rate is probably higher, and may lie outside the range. A reaction may come first.", "150 °C": {"r²SCAN+rVV10": -2, "range_over_the_functionals": [-4, 2]}, "300 °C": {"r²SCAN+rVV10": 3, "range_over_the_functionals": [2, 6]}}, "in_r²SCAN+rVV10": {"geometry": {"about": "A bond here is a distance within 0.4 Å of the sum of two covalent radii, or 0.3 Å with H.", "binding": "Its Ru is bonded to 1 Zn of the surface.", "bonds_to_the_surface": {"adsorbate Ru (which had bonds to 10 C) to surface Zn (which had bonds to 3 O)": {"ang": [2.85], "bond_index_ICOBI": [0.2]}}, "height_of_its_lowest_C_over_the_outermost_O_ang": 2.13, "its_most_changed_bonds_free_and_adsorbed_ang": {"Ru–C": [[2.178, 2.225], [2.177, 2.218], [2.18, 2.213], [2.188, 2.216]], "C–C": [[1.428, 1.443], [1.428, 1.438], [1.433, 1.424], [1.432, 1.424]]}, "largest_move_in_the_slab_but_for_H_ang": {"Zn": 0.61}, "shortest_distance_to_its_periodic_images_ang": 7.13}, "parts_of_the_energy_eV": {"straining_the_slab": 0.62, "straining_the_adsorbate": 0.34, "joining_the_two_in_those_shapes": -2.43}, "rVV10's_term_within_the_whole_eV": -0.77, "bader_charges_e": {"net_on_the_adsorbate's_atoms": 0.2, "at_its_closest_bonds_before_and_after": {"adsorbate Ru (which had bonds to 10 C)": [0.66, 0.61], "surface Zn (which had bonds to 3 O)": [1.24, 1.19]}}, "dipole_of_the_free_adsorbate_debye": 0.55, "shift_of_the_vacuum_level_on_adsorption_eV": -0.93, "other_relaxed_structures": [{"binding": "1 of its C is bonded to 1 Zn of the surface.", "closest_bonds": ["adsorbate C (which had bonds to 2 C, 1 H and 1 Ru) to surface Zn (which had bonds to 3 O), 2.27 Å"], "energy_from_the_same_zero_eV": -1.44}, {"binding": "Its C is near enough to the surface's Zn for a long or partial bond.", "closest_bonds": ["adsorbate C (which had bonds to 2 C, 1 H and 1 Ru) to surface Zn (which had bonds to 3 O), 2.49 Å"], "energy_from_the_same_zero_eV": -1.32}], "structure": {"about": "In Å, from the slab's nearest atom, with z along the outward normal.", "cell_ang": [[14.2, 0.0, 0.0], [-4.99, 12.984, 0.0], [0.0, 0.0, 33.0]], "adsorbate": ["Ru -0.45 4.10 3.09", "C 1.34 2.99 2.37", "C 1.58 3.48 3.69", "C 2.69 4.37 4.14", "C 3.40 5.09 2.99", "C 0.59 2.89 4.54", "C -0.25 2.04 3.76", "C 0.20 2.10 2.42", "H 1.96 3.23 1.52", "H 2.30 5.09 4.86", "H 3.42 3.76 4.68", "H 3.90 4.38 2.34", "H 4.14 5.79 3.38", "H 2.67 5.63 2.38", "H 0.49 3.07 5.60", "H -1.08 1.45 4.12", "H -0.20 1.49 1.62", "C -1.18 5.65 4.43", "C -0.62 6.31 3.29", "C 0.47 7.33 3.25", "C -0.09 8.75 3.37", "C -1.38 5.89 2.16", "C -2.41 4.98 2.60", "C -2.28 4.84 4.01", "H -0.81 5.74 5.44", "H 1.19 7.14 4.05", "H 1.00 7.22 2.30", "H -0.63 8.89 4.31", "H -0.78 8.95 2.55", "H 0.71 9.48 3.32", "H -1.23 6.32 1.19", "H -3.18 4.52 1.98", "H -2.89 4.22 4.64"], "nearest_atoms_of_the_slab": ["O 0.00 0.00 0.00", "O -4.41 4.71 0.03", "O -1.36 5.26 -0.88", "O -0.59 8.23 0.01", "O 3.76 3.54 0.02", "Zn 0.05 6.62 -0.84", "Zn -3.07 5.92 -0.35", "Zn 1.32 1.26 -0.34", "Zn 2.20 4.31 -0.80", "O 1.60 5.93 0.05", "Zn -0.81 3.70 0.30", "O 0.74 3.00 -0.83", "O -2.18 2.39 0.07", "Zn -1.54 0.83 -0.79", "Zn 5.09 4.77 -0.32", "Zn 2.93 7.15 -0.32", "Zn -3.69 3.12 -0.78", "Zn 0.72 9.48 -0.33", "O -3.58 7.68 -0.93", "Zn -2.14 9.01 -0.79", "O -2.79 10.60 0.05", "Zn 4.45 1.95 -0.79", "O 3.02 0.60 -0.93"]}}, "orbital_levels_from_the_vacuum_eV": {"about": "A thin slab's edges differ from a thick crystal's, and may be those of either face. An empty level within 1.2 eV of the vacuum is left out.", "r²SCAN+rVV10": {"clean_slab_over_the_whole_zone": {"highest_filled": -5.9, "lowest_empty": -4.64}, "free_adsorbate": {"highest_filled": -4.68}, "with_the_adsorbate_on_the_mesh": {"highest_filled": -4.99, "lowest_empty": -3.7, "shares_of_those_on_the_adsorbate": [0.0, 0.02]}}, "HSE06": {"clean_slab_over_the_whole_zone": {"highest_filled": -6.7, "lowest_empty": -4.16}, "free_adsorbate": {"highest_filled": -5.44}, "with_the_adsorbate_on_the_mesh": {"highest_filled": -5.75, "lowest_empty": -3.29, "shares_of_those_on_the_adsorbate": [0.88, 0.01]}}}, "runs_below": "They are those on the slab with its adsorbate, and any that ran out of memory. The references' had like inputs, and are left out with their warnings. The first steps were stopped after six on purpose, which the DFT code can call a failure.", "run_times": ["run in the DFT code that needed more memory: 72 s on 8 vCPUs (AMD EPYC).", "relaxations with a learned potential, and not DFT (209 atoms): 64 s on one shared H100.", "search for poses with the learned potential PET-MAD-S 1.6.0 and D3, 2 runs (209 atoms): 2,227 to 2,667 s each on 16 vCPUs (AMD EPYC, Intel Xeon).", "r²SCAN+rVV10 first steps from several poses in the DFT code, 4 runs (209 atoms): 931 to 1,359 s each on 8 vCPUs (AMD EPYC, Intel Xeon).", "r²SCAN+rVV10 relaxation, 4 runs (209 atoms): 102 to 493 s each on 8 vCPUs (AMD EPYC).", "r²SCAN+rVV10 single point, 3 runs (209 atoms): 277 to 1,018 s each on 16 vCPUs (AMD EPYC, Intel Xeon).", "rev-vdW-DF2 and RPBE single points (209 atoms): 119 s on 8 vCPUs (AMD EPYC).", "HSE06 single point (209 atoms): 1,272 s on 16 vCPUs (Intel Xeon).", "ωB97M-V single point (209 atoms): 2,422 s on 16 vCPUs (AMD EPYC)."]}